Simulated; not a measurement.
{"formula": "BaAl4Se7", "space_group": "Pc", "property": "surface energy and band edges", "of": {"face": "(0 1 1)", "terminations": ["Al, with Al at 0.58 Å and Se at 0.92 Å beneath it as cut", "BaSe, with Al at 0.25 Å beneath it as cut"]}, "method": {"name": "r²SCAN+rVV10 on a slab, with HSE06 for the band edges that are marked so", "program": "dft", "known_error": "We haven't tested such a face's values against measurement."}, "notes": ["The slab's two sides differ, so its energy and stress are their means, and any pair of numbers is in the order of the terminations.", "The slab is bare and stoichiometric. A learned potential (PET-OMat) chose its cut and starting positions, from which r²SCAN+rVV10 relaxed it, with its middle held. A reconstruction may have been missed.", "The remaining notes are on the crystal's structure and ground state.", "The gap in r²SCAN+rVV10 is typically 20 to 30% too narrow, by our tests."], "caution": "Some of these results are doubtful; see the notes after them.", "values": {"mean_surface_energy_J_per_m2": 0.67, "ionisation_energy_eV": null, "electron_affinity_eV": null, "mean_tensile_surface_stress_averaged_over_directions_N_per_m": 0.2, "outer_atoms_move_out_from_slab_middle_A": [{"Al": -0.83}, {"Ba": -0.59, "Se": -0.07}]}, "structure": {"cell": {"a": 7.652, "b": 6.523, "c": 14.704, "beta": 121.17}, "sites": [["Ba", "2a", 0, 0.1444, 0], ["Al", "2a", 0.0739, 0.3452, 0.3184], ["Al", "2a", 0.3296, 0.1345, 0.8209], ["Al", "2a", 0.559, 0.338, 0.3051], ["Al", "2a", 0.5652, 0.4882, 0.0445], ["Se", "2a", 0.0025, -0.0003, 0.2673], ["Se", "2a", 0.2393, 0.394, 0.5025], ["Se", "2a", 0.2402, 0.4791, 0.739], ["Se", "2a", 0.4703, 0.0125, 0.2253], ["Se", "2a", 0.5596, 0.1358, 0.0061], ["Se", "2a", 0.7481, 0.4745, 0.7401], ["Se", "2a", 0.7788, 0.3522, 0.4913]], "relaxed_in": "r²SCAN+rVV10", "starting_structure": "a measured one from the Crystallography Open Database", "slab": {"atoms": 72, "thickness_A": 17.4, "surface_cell": {"a": 7.65, "b": 14.17, "gamma": 89.8}}}, "ground_state": {"method": "r²SCAN+rVV10", "program": "dft", "energy_above_hull_meV_per_atom": 14, "magnetic_order": "none"}, "notes_on_the_results": {"notes": ["Once relaxed, the slab seems to have an electric field inside, which tilts its levels from one face to the other. So its levels are unreliable, and aren't given as values.", "Relaxing forms new Al–Se bonds of 2.40 Å in place of severed ones.", "It moves Al atoms by up to 1.1 Å, so the values are of a face that has rearranged, and may no longer end as it was cut.", "The slab has a gap of at most 0.2 eV, because its faces have states of their own or charge passes between them. Moments or a larger reconstruction could widen the gap and lower the energy.", "The cut breaks 4.6 Al–Se (2.36 to 2.47 Å) and 4.6 Ba–Se (3.51 to 3.92 Å) bonds per nm², besides 1.8 Ba–Se (3.95 to 4.10 Å) contacts, for the two new faces together.", "Another cut of this face, which the learned potential puts about as low or lower, wasn't calculated to the end or failed a check."]}, "run_times": {"this_property": ["The learned potential PET-OMat, first guess at the structure, which DFT may not use (24 atoms): 13 s on 4 vCPUs (AMD EPYC).", "The learned potential PET-OMat, screening and relaxations of candidate slabs, 7 runs: from 85 s (at most 128 atoms, 1 face) to 4.5 min (at most 128 atoms, 12 faces) on 16 vCPUs, summing to 18 min.", "r²SCAN+rVV10 single point, 35 runs: from 13 s (24 atoms, 24 k-points) to 14 min (144 atoms, 16 k-points, cell with vacuum) on 16 vCPUs (AMD EPYC), summing to 79 min.", "r²SCAN+rVV10 relaxation in a fixed cell, 6 runs (cell with vacuum): from 53 s (48 atoms, 6 k-points, 6 steps) to 4.2 min (72 atoms, 15 k-points, 6 steps) on 16 vCPUs (AMD EPYC), summing to 11 min.", "r²SCAN+rVV10 single point with band energies, 2 runs (72 atoms, bands at 17 k-points, cell with vacuum): 3.2 min (6 k-points) and 6.0 min (32 k-points) on 16 vCPUs (AMD EPYC).", "r²SCAN+rVV10 single point with band energies (24 atoms, 18 k-points, bands at 1 k-point): 26 s on 4 vCPUs (AMD EPYC).", "HSE06 single point with band energies (24 atoms, 18 k-points, bands at 2 k-points): 67 s on 32 vCPUs (AMD EPYC).", "HSE06 single point, 2 runs (48 atoms, cell with vacuum): 69 s (2 k-points) and 6.1 min (6 k-points) on 16 vCPUs (AMD EPYC).", "Together these used 34 vCPU-hours.", "These runs were for 9 cuts of its faces together."]}}